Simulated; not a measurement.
{"formula": "Zr3SiO8", "space_group": "I-42m", "property": "point defect", "of": {"defect": "Si on Zr's site", "site": ["Zr", "4d", 0, 0.5, 0.25]}, "method": {"name": "r²SCAN supercell at one k-point, searched from several starting structures in PBEsol, relaxed in VASP, given its energies by single points in our DFT code, corrected for its size, and set against HSE06's band edges", "program": "VASP 6.6.1 for the supercells' structures, with our DFT code for their energies, our DFT code for the band edges and the permittivity, and pydefect 0.10.1 for the correction", "known_error": "This sort of defect wasn't checked systematically, but donors' levels deeper than 0.1 eV were 0.4 eV from measured ones on average, and anion vacancies' 0.6 eV; formation energies were 0.5 eV off for Schottky and Frenkel pairs, nearly all in halides, and a like calculation of neutral oxygen vacancies was 0.8 eV off. All those tests but the oxygen vacancies' had VASP's energies for the supercells, and not our DFT code's. The cells weren't relaxed again in our DFT code, which would usually change the energies only slightly."}, "notes": ["The remaining notes are on the crystal's structure and ground state.", "The gap in r²SCAN is typically 20 to 30% too narrow, by our tests."], "caution": "Some of these results are doubtful; see the notes after them.", "values": {"host_band_gap_eV": 5.66, "stable_charges": null, "transition_levels": [{"charges": "+4/+3", "above_valence_band_eV": null, "below_conduction_band_eV": null}, {"charges": "+3/+2", "above_valence_band_eV": null, "below_conduction_band_eV": null}, {"charges": "+2/0", "above_valence_band_eV": null, "below_conduction_band_eV": null}], "formation_energy_with_fermi_level_at_valence_band_top_eV": {"+4": null, "+3": null, "+2": null, "0": 1.4}, "formation_energy_with_fermi_level_in_mid_gap_eV": 1.4, "growth_for_these_energies": {"favours_the_defect": "most", "chemical_potentials_from_elements_at_0_K_eV": {"Si": -7.11, "Zr": -9.03}, "in_equilibrium_with": ["the phases into which the crystal would decompose, in its place", "solid ZrSiO₄ from the Materials Project"]}, "unpaired_electrons": {"+4": null, "+3": null, "+2": 0, "0": 0}}, "structure": {"cell": {"a": 4.966, "c": 10.455}, "sites": [["Zr", "2a", 0, 0, 0], ["Zr", "4d", 0, 0.5, 0.25], ["Si", "2b", 0, 0, 0.5], ["O", "8i", 0.1893, 0.1893, 0.1613], ["O", "8i", 0.201, 0.201, 0.4161]], "relaxed_in": "r²SCAN", "starting_structure": "a calculated one from the Open Quantum Materials Database"}, "ground_state": {"method": "r²SCAN", "program": "our DFT code", "energy_above_hull_meV_per_atom": 47, "magnetic_order": "none"}, "notes_on_the_results": {"notes": ["Charges from +4 to −2 were calculated, in a supercell of 96 atoms whose images lie 9.9 Å apart. There, at one mean-value k-point, away from Γ, VASP relaxed 21 defect structures with PBEsol, and then, with r²SCAN, the best at each charge that the defect held. A relaxation stops, often at its first step in the second functional, once it is predicted to gain under 4 meV more in the first or 8 meV in the second, and that gain is counted. One that runs out of steps may have up to 50 meV left. The size correction (after Kumagai and Oba) uses a static permittivity of 16 to 24 by axis. Of two sites it is on the one that is lowest at a charge of 0, by 2.75 eV in PBEsol. Its other charges were started only there, and on another site its levels may differ.", "Aligned by the mean electrostatic potential, HSE06's valence-band top lies 0.76 eV below r²SCAN's, and its conduction-band bottom 0.37 eV above r²SCAN's, whose gap is 4.53 eV with the supercell's settings. Unless it is said below, a deep level stays put while those edges move, so its depth changes by that edge's shift.", "The formation energies and levels are from single points in our DFT code with r²SCAN, at the same k-point, on the structures that VASP relaxed: the perfect cell's and the defect's at charges of +4, +3, +2, 0, −1 and −2, and also as the trapped hole distorts it. The elements' energies are our DFT code's too, as the chemical potentials are. The structures, the spins, the orbitals that decide which states count and the relaxation that follows a capture are VASP's. So are r²SCAN's own gap and band edges above, and the energy by which the perfect crystal traps a carrier, which therefore compares only roughly with the energies here.", "It isn't clear whether one of its orbitals shifts with a band edge from r²SCAN to HSE06, which leaves its acceptor level (between 5.30 and 5.65 eV above the valence-band top) unsettled.", "At a charge of 0, it has 4 O at 1.68 Å, where Zr had 4 O at 2.03 Å. At a charge of −1, with one unpaired electron and 51% of the atoms' spin on four Zr, it has 4 O at 1.68 Å, where Zr had 4 O at 2.03 Å. At a charge of +3, with one unpaired electron and 86% of the atoms' spin on two O, it has 5 O at 1.65 to 1.90 Å, where Zr had 4 O at 2.03 Å, and lies 0.7 Å off the site, and 2 O atoms have moved 0.8 to 1.0 Å off their sites. At a charge of +4, it has 5 O at 1.64 to 2.00 Å, where Zr had 4 O at 2.03 Å, and lies 0.8 Å off the site, and 2 O atoms have moved 1.0 Å off their sites.", "At a charge of +2 it or the atoms near it can rearrange, but the best such structure that was found misses being stable by 0.66 eV where it comes nearest: it has 5 O at 1.66 to 1.90 Å, where Zr had 4 O at 2.03 Å, and lies 0.6 Å off the site, and one O atom has moved 1.4 Å off its site.", "These energies put the crystal 47 meV per atom above its competing phases of other formulas, so it is taken as level with them, which narrows the chemical potentials' range or fixes them.", "The following capture's numbers are only for information, and aren't settled, since one of its two states is never stable. At a charge of +1 the defect can capture an electron from the conduction-band bottom, which frees 5.04 eV. The atoms then move, by 3.4 amu^½ Å in mass-weighted distance, and give 1.19 eV to phonons, so the emission peaks at 3.85 eV. Of that relaxation, 0.29 eV is the correction for the cell's size, mostly for the ions' polarisation beyond it. The motion and its forces are only those within the cell. By the forces that set off that motion, the phonons' mean energy is 64 meV, and so the Huang–Rhys factor is 19. That makes the band 0.65 eV wide at half its height in the cold, and 0.71 eV at 300 K. The two states' parabolas cross 3.1 eV up, which is the classical barrier to capture without light. Any error in HSE06's gap passes into these energies. This capture is at the level (+1/0), 0.61 eV above the valence-band top and 5.04 eV below the conduction-band bottom. That isn't among the levels above, since the state at a charge of +1 misses being stable by 0.16 eV where it comes nearest. In that state the hole traps itself. 60% of its orbital is on one O, with 21% on another O nearby. The first O's bond to Si, of 1.65 Å, lengthens by 0.03 Å, and its 2 bonds to Zr, of 2.17 to 2.31 Å, lengthen by 0.15 Å.", "At a charge of −1, but for the move of the conduction-band bottom to HSE06's, electrons are bound hardly more deeply than in the perfect crystal, if at all, and may lie on the host. So that charge isn't counted. The closed shell at a charge of +2 came out unstable beside a stable open one, from whose structure it wasn't started. So a lower form or spin of it may have been missed, and its energy and levels aren't settled. Whether a charge more negative than 0 is stable isn't known, since that turns on an energy that this method can't give.", "These numbers aren't settled, and are only for information. With the Fermi level at the valence-band top, the formation energy came out at 0.52 eV at a charge of +2, 6.70 eV at −1 and 12.91 eV at −2.", "With the Fermi level at the valence-band top, the formation energy is 0.79 eV at a charge of +1. By these runs that charge is never stable.", "O₂ is taken as no richer than at 1000 K and 1 bar, and all else is at 0 K. With the Fermi level near enough to the valence-band top its energy is below zero, so it would form until it had pushed the Fermi level back.", "By this method, the last hole at a charge of +4 is bound hardly more deeply, if at all, than one that traps itself in the perfect crystal, which gains 0.48 eV with its self-interaction avoided. So it may belong or pass to the host, and that charge may not be stable. An electron that might trap itself beside it wasn't sought. This Si has no valence electron left to give once the defect's charge is 0, so at +4 the further holes are on the host's atoms, some of which may have formed a new bond. Only the nearest neighbours are listed, so longer bonds may be left out. HSE06 often makes so wide a gap too narrow, by a few tenths of an eV or, in the widest, by over 2 eV, so levels may lie further from one edge or both than is given, and one just inside the true gap may be missed. The edges' error also passes into the formation energies of charged states, and of those with a shallow or localised carrier.", "With two or more holes, this defect may have a lower structure than the search found, since the atoms around it can then bond or move in more ways than were tried. So the values that this is likeliest to change aren't given, and the others are for the structures that were found."]}, "run_times": {"this_property": ["Our DFT code, r²SCAN single point, 9 runs: from 5 s (12 atoms, 75 k-points) to 89 s (96 atoms, 1 k-point, spin-polarised, charged cell) on 4 vCPUs (Intel Xeon), summing to 7.6 min.", "Our DFT code, HSE06 single point with band energies (12 atoms, 75 k-points, bands at 4 k-points): 84 s on 16 vCPUs (AMD EPYC).", "Our DFT code, r²SCAN single point with band energies, 2 runs (12 atoms, 147 k-points): 6 s (bands at 4 k-points) and 14 s (bands at 18 k-points) on 4 vCPUs (Intel Xeon).", "Our DFT code, r²SCAN DFPT Γ-point phonons, permittivity and Born charges with their ground state (12 atoms, 75 k-points, further k-points of its own for the field's response): 13 s on 16 vCPUs (AMD EPYC).", "pydefect, finite-size charge corrections, 29 runs: 2 to 9 s each on 4 vCPUs, summing to 94 s.", "Its runs, timed or not, include those on the perfect crystal, and any on an element, but not those behind its hull of competing phases."]}}